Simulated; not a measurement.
{"formula": "SrCl2", "space_group": "Fm-3m", "property": "the elastic constants, and the bulk, shear and Young's moduli, in a hybrid", "method": {"name": "small strains in a hybrid, starting from the crystal as relaxed in HSEsol", "program": "dft", "run_in": "HSEsol", "as_run": ["The DFT code strained the relaxed crystal in HSEsol. Its stresses are corrected for a coarse k-mesh by runs of r²SCAN."], "in_general": "The crystal is strained slightly along each independent direction, in the hybrid that relaxed it and its own magnetic order. Each cell's atoms are relaxed on a coarse k-mesh, and r²SCAN's change of stress on a fine one corrects for that, except in a magnetic or correlated insulator, or where a strain nearly closes r²SCAN's gap. The moduli are Hill's means at 0 K. The DFT code relaxes the crystal and each strained cell's atoms, and gives the stresses. Our own scripts combine them and fit the constants."}, "notes": ["The DFT code strained the relaxed crystal in HSEsol. Its stresses are corrected for a coarse k-mesh by runs of r²SCAN."], "structure": {"cell": {"a": 6.912}, "sites": [["Sr", "4a", 0, 0, 0], ["Cl", "8c", 0.25, 0.25, 0.25]], "relaxed_in": "HSEsol", "starting_structure": "a measured one from the Crystallography Open Database"}, "values": {"bulk_modulus_in_GPa": 39, "shear_modulus_in_GPa": 16, "Young's_modulus_in_GPa": 42}, "notes_on_the_results": {"notes": ["Elastic constants in GPa (atoms relaxed under strains of about 1%): C₁₁ = 75.6, C₁₂ = 20.8, C₄₄ = 10.8.", "A polycrystal, by Hill's mean: bulk modulus 39.1 GPa, shear modulus 15.8 GPa, Young's modulus 41.8 GPa, Poisson's ratio 0.32.", "Held at the hybrid's lattice and not its own, and with its atoms relaxed, r²SCAN gives a bulk modulus of 44.0 GPa and a shear modulus of 16.4 GPa."]}, "run_times": {"this_calculation": ["r²SCAN relaxation in a fixed cell for the elastic constants, 3 runs (3 atoms, 6×6×6 k-mesh): from 2 s (1 step) to 5 s (3 steps) on 4 vCPUs (AMD EPYC), summing to 11 s.", "HSEsol relaxation in a fixed cell for the elastic constants, 2 runs (3 atoms, 4×4×4 k-mesh, 2 steps): 6 to 10 s each on 16 vCPUs.", "r²SCAN single point for the elastic constants, 4 runs (3 atoms): from 1 s (4×4×4 k-mesh) to 2 s (6×6×6 k-mesh) on 4 vCPUs (AMD EPYC), summing to 6 s.", "Together these used 5.4 vCPU-minutes."]}}